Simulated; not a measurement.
{"formula": "PtTe", "space_group": "R-3m", "property": "one free layer's structure and bands, and the energy to peel it off the crystal", "method": {"name": "r²SCAN+rVV10", "program": "dft", "known_error": "In our tests its exfoliation energies lay within the wide scatter of measurements for three crystals and 35% under the one measurement for a fourth, and of gapless layers only graphene has been compared, whose work function it put 0.3 eV too low."}, "notes": ["The layer's values leave out spin–orbit coupling.", "The shortest contact between the crystal's layers is Te–Te.", "The layer was relaxed with about 14 Å of vacuum between its images, keeping its symmetry, and wasn't tested for distortions or unstable vibrations. Its cell is converged to about 0.3% by its stress, with any steps made between relaxations in fixed cells.", "The space group and the ground state are the bulk crystal's, as are the sizes of the errors in the later notes, though their warnings about the method hold for the layer too."], "caution": "The crystal's structure or ground state is in some doubt; see the notes after the results.", "values": {"exfoliation_energy_meV_per_Å2": 41.0, "exfoliation_energy_meV_per_atom": 139, "layer_band_gap_eV": 0.0, "layer_states_at_fermi_level_per_eV_per_atom": 0.56, "layer_work_function_eV": 4.77, "layer_magnetic_order": "none", "layer_thickness_between_outermost_nuclei_Å": 4.04, "layer_strain_when_freed_percent": -1.1, "layer_spacing_in_the_crystal_Å": 6.74, "shortest_contact_between_layers_Å": 3.61}, "structure": {"free_layer": {"layer_group_in_its_standard_setting": "p-3m1", "cell": {"a": 3.921, "b": 3.921, "gamma": 120.0}, "columns": ["element", "x", "y", "height_Å"], "atoms": [["Pt", 0.6667, 0.3333, -0.752], ["Pt", 0.3333, 0.6667, 0.752], ["Te", 0.0, 0.0, -2.022], ["Te", 0.0, 0.0, 2.022]], "relaxed_in": "r²SCAN+rVV10"}, "bulk_crystal": {"cell": {"a": 3.964, "c": 20.212}, "sites": [["Pt", "6c", 0, 0, 0.1301], ["Te", "6c", 0, 0, 0.4024]], "relaxed_in": "r²SCAN+rVV10", "starting_structure": "a measured one from the Crystallography Open Database"}}, "ground_state": {"method": "r²SCAN+rVV10", "program": "dft", "energy_above_hull_meV_per_atom": 0, "magnetic_order": "none"}, "notes_on_the_results": {"notes": ["The remaining notes are on the crystal's structure and ground state.", "Learned potentials relaxed some other structures of this formula and put them higher, and DFT didn't calculate them, so one may still be lower."]}, "run_times": {"this_property": ["r²SCAN+rVV10 single point, 9 runs (4 atoms): from 7 s (196 k-points, cell with vacuum) to 34 s (1,960 k-points) on 4 vCPUs (AMD EPYC), summing to 3.4 min.", "r²SCAN+rVV10 single point (4 atoms, 1,960 k-points): 35 s on 16 vCPUs (AMD EPYC).", "r²SCAN+rVV10 relaxation in a fixed cell, 3 runs (4 atoms, 196 k-points, cell with vacuum): from 22 s (5 steps) to 50 s (6 steps) on 4 vCPUs (AMD EPYC), summing to 1.8 min.", "r²SCAN+rVV10 single point with band energies (4 atoms, 196 k-points, bands at 115 k-points, cell with vacuum): 13 s on 4 vCPUs (AMD EPYC).", "Together these used 31 vCPU-minutes."]}}